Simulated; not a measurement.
{"material": "amorphous SiO₂/largely crystalline HfO₂ with an oxide layer of 75% Sn and 25% Tc", "family": "dipole layers between amorphous silica and largely crystalline hafnia", "design": {"dopant": "Tc", "codopant": "Sn", "share": 75}, "added_cations_1e14_per_cm2": {"Sn": 5.44, "Tc": 1.81}, "method": "Learned potentials made this structure. NEP89 quenched the two films, and PET-MAD relaxed them, and then, with every mass set to 25 u, melted the middle of the stack at 5000 K, held it at 3200 K for 4.5 ps, cooled it to 1400 K in 9 ps and then to 100 K, and relaxed it. r²SCAN at 500 eV (PAW, Γ point, dipole correction) then relaxed it for up to 12 steps, towards 0.12 eV/Å. Atoms tagged 0 stayed where the potentials put them, and those tagged 2 moved as one body. The undoped stacks' and crystalline oxides' values were calculated beforehand in the DFT code, with the same PAW files. A threshold shift is the vacuum step of a blank, which is the same stack with a layer of HfO₂, less this stack's. In trials with Tc alone, no chain of bonds joined the silica to the hafnia in 8 of 11 cells. The shift of such a cell is that of two separate faces with the oxide between them, and not of a bonded gate stack.", "check_against_measurements": "This method missed its check: for six elements, differences between mean shifts were 0.32 V off, where 0.25 was allowed and predicting no change gives 0.44. That supports a large change's direction, and not its size. The other quantities are unchecked. No measured shift was compared for Sn. No measured shift was compared for Tc.", "limits": "There is no silicon channel, gate metal or fixed charge, and the layer was put at the interface by hand. The potentials have no explicit long-range electrostatics. PET-MAD's energies favour large dipoles more than r²SCAN's do, so it probably exaggerates differences between layers. The slab's free faces can set its gap. The melt's height is fixed by an assumed volume for each oxide, which the added thickness mostly repeats.", "note": "This is one small glass. Its step scatters from glass to glass by 0.6 to 1.2 V, depending on the layer, so only the mean of many is a prediction. A state's shares are as the DFT code divides it among the atoms, and another division would give other shares.", "zero_of_the_shifts": "The blank only adds HfO₂ to HfO₂, which should shift nothing, yet its vacuum step lies 0.26 ± 0.05 V from that of the stack with no layer, for an unknown cause. So the zero of these shifts is unsure by about that much, and those from the blank were mostly more negative than the measured ones.", "threshold_shift_of_all_cells_V": {"mean": 0.016, "standard_error": 0.079, "cells": 110, "mean_from_the_stack_with_no_layer": 0.303}, "r2SCAN": {"vacuum_step_hafnia_less_silica_eV": -1.888, "slab_gap_eV": 1.013, "highest_filled_state_shares": {"O": 0.96, "Si": 0.03, "Hf": 0.0, "Sn": 0.01, "Tc": 0.0}, "lowest_empty_state_shares": {"O": 0.48, "Si": 0.02, "Hf": 0.0, "Sn": 0.0, "Tc": 0.49}, "threshold_shift_V": 0.198, "largest_force_left_eV_per_angstrom": 0.296, "dopants": {"Sn": {"effective_coordination_number": 4.83, "oxygen_bond_angstrom": 2.022, "share_of_its_oxygens_on_Si": 0.44, "share_of_its_oxygens_on_Hf": 0.48}, "Tc": {"effective_coordination_number": 3.99, "oxygen_bond_angstrom": 1.735, "share_of_its_oxygens_on_Si": 0.22, "share_of_its_oxygens_on_Hf": 0.33}}, "Si_O_Si_bridges": 40, "oxygens_on_one_Si": 16, "O_O_bonds": 0}, "structure_from_the_learned_potentials": {"cell_angstrom": [10.5, 10.5, 30.0], "elements": "O O O O O O O O O Si O O Si Si O Si Si Si O O O O O O O Si O O O O O Si O O O O O O O O O O Si Si Si O Si O O O Si O O O Si Si O O Si Si Si O Si O Si Si O O Si O Si Si O Hf O O O O O O O Hf Hf O O O Hf Hf O Hf O O O Hf Hf O Hf O O O Hf O O O O O O Hf O O O O Hf O O Hf O Hf Hf O O O O Hf O Hf O O O O O Hf O Hf Hf O Hf Hf O Hf O Hf O O Sn O Sn O O O O O Tc Tc Sn O O O O Sn O Sn O O O Sn O O O O O", "tags": "100100010010101110101101110110001101111000110010000000101110111110110000222121121221112121122211111112121211212221111122122112111222221221222122111111111111111111111111111", "positions_angstrom": [[4.281, 2.882, 8.96], [7.977, 2.748, 6.822], [0.426, 9.484, 7.404], [1.028, 5.548, 12.406], [2.584, 2.646, 5.694], [4.185, 0.449, 6.156], [9.515, 9.741, 5.218], [1.698, 5.769, 9.874], [2.039, 4.202, 7.721], [7.746, 1.691, 8.017], [1.96, 2.035, 10.225], [6.371, 1.012, 7.561], [3.13, 1.651, 9.178], [0.568, 9.525, 5.778], [7.75, 1.27, 11.975], [5.062, 4.324, 9.255], [1.533, 6.587, 11.275], [9.56, 9.828, 8.192], [6.263, 10.186, 10.524], [1.297, 8.131, 5.28], [4.659, 8.194, 10.19], [3.893, 0.329, 9.714], [8.597, 4.931, 5.58], [0.558, 10.493, 11.404], [7.599, 2.274, 9.531], [1.752, 5.487, 13.871], [0.085, 3.268, 6.192], [8.652, 6.163, 12.963], [4.967, 4.629, 10.85], [8.351, 9.051, 7.436], [9.152, 0.88, 8.022], [5.559, 10.349, 6.814], [7.859, 3.926, 11.621], [0.59, 7.853, 11.072], [2.138, 6.81, 7.456], [2.894, 1.912, 14.764], [9.517, 9.357, 9.703], [8.438, 6.022, 10.183], [1.208, 4.045, 14.485], [9.245, 4.48, 8.164], [2.243, 1.184, 7.847], [7.773, 6.522, 7.532], [10.142, 9.152, 11.183], [6.467, 0.251, 12.044], [9.147, 3.828, 6.656], [1.614, 5.299, 5.398], [7.905, 5.554, 11.668], [8.038, 7.598, 5.195], [1.598, 0.23, 5.445], [6.657, 4.666, 8.791], [1.607, 3.85, 6.202], [4.051, 5.562, 8.714], [10.165, 6.702, 6.56], [6.602, 9.758, 5.674], [8.278, 2.457, 11.003], [1.216, 6.734, 6.121], [1.855, 4.392, 18.917], [0.366, 6.687, 17.464], [5.004, 9.638, 9.632], [2.69, 1.112, 6.277], [1.956, 3.959, 17.347], [6.529, 9.553, 13.176], [0.78, 1.588, 11.248], [2.958, 7.123, 11.821], [1.518, 2.491, 14.188], [8.066, 5.465, 8.712], [9.89, 2.342, 10.876], [1.772, 9.356, 16.947], [8.619, 6.443, 6.159], [5.19, 9.317, 8.045], [2.451, 5.576, 8.469], [8.099, 9.102, 5.825], [5.596, 3.98, 22.988], [4.127, 7.481, 24.375], [2.831, 2.234, 24.75], [4.932, 7.97, 20.037], [5.273, 9.23, 24.801], [1.514, 5.733, 21.141], [9.233, 2.488, 20.564], [8.126, 3.982, 22.798], [4.593, 9.699, 17.564], [6.713, 5.73, 23.279], [1.462, 2.233, 23.275], [2.158, 7.46, 19.045], [9.151, 5.374, 19.765], [2.877, 5.021, 16.573], [1.464, 9.232, 23.273], [4.633, 5.568, 15.36], [0.024, 2.23, 24.802], [2.779, 4.015, 20.728], [9.653, 8.982, 17.637], [2.832, 9.235, 24.748], [2.83, 5.736, 24.749], [4.126, 0.48, 24.378], [0.464, 6.037, 19.347], [7.06, 5.734, 21.187], [0.887, 9.228, 19.098], [4.112, 10.378, 15.119], [4.681, 2.005, 17.58], [6.734, 2.243, 21.156], [6.009, 9.235, 19.046], [2.877, 7.482, 22.791], [10.167, 7.733, 20.117], [5.271, 5.73, 24.801], [10.063, 10.364, 19.974], [8.081, 5.733, 24.754], [7.283, 9.185, 21.078], [5.651, 1.851, 19.425], [0.346, 3.983, 22.989], [9.679, 1.584, 17.665], [0.348, 7.483, 22.988], [0.025, 9.232, 24.801], [9.377, 7.482, 24.381], [7.179, 0.481, 19.081], [2.002, 9.278, 21.004], [7.918, 3.922, 20.473], [0.218, 1.784, 15.041], [2.921, 0.678, 20.709], [4.125, 3.98, 24.379], [8.127, 0.482, 22.796], [2.211, 0.352, 18.866], [8.083, 2.234, 24.756], [8.128, 7.481, 22.796], [3.115, 0.558, 17.018], [4.083, 5.458, 20.68], [6.714, 2.232, 23.281], [4.781, 0.121, 20.107], [7.573, 7.861, 18.844], [8.646, 8.293, 15.164], [2.876, 0.482, 22.792], [5.598, 0.482, 22.988], [9.379, 0.481, 24.379], [0.348, 0.482, 22.984], [1.462, 5.734, 23.275], [3.303, 7.259, 20.702], [5.273, 2.231, 24.805], [6.714, 9.232, 23.278], [8.46, 0.659, 20.664], [5.6, 7.481, 22.987], [9.376, 3.981, 24.382], [8.082, 9.234, 24.753], [8.215, 7.328, 20.636], [2.874, 3.982, 22.794], [0.024, 5.732, 24.803], [4.895, 1.671, 14.343], [8.334, 6.332, 16.944], [6.257, 3.148, 16.658], [6.477, 1.458, 15.587], [3.366, 5.37, 13.794], [6.533, 6.549, 11.92], [8.994, 8.949, 12.266], [5.859, 5.05, 16.822], [9.984, 2.667, 16.448], [8.432, 7.992, 16.907], [1.92, 7.383, 16.521], [1.687, 2.23, 21.215], [5.192, 3.613, 14.837], [5.184, 1.164, 12.49], [1.286, 6.759, 14.754], [5.199, 8.852, 15.686], [5.968, 7.277, 14.607], [7.671, 7.895, 13.357], [1.301, 2.126, 12.67], [1.966, 2.376, 17.105], [6.818, 8.898, 16.878], [4.678, 6.551, 11.192], [3.863, 7.39, 16.096], [4.01, 2.518, 20.318], [8.464, 3.299, 15.976], [0.256, 4.172, 17.043], [6.961, 3.3, 18.692]]}, "structure_after_r2SCAN": {"cell_angstrom": [10.5, 10.5, 30.0], "elements": "O O O O O O O O O Si O O Si Si O Si Si Si O O O O O O O Si O O O O O Si O O O O O O O O O O Si Si Si O Si O O O Si O O O Si Si O O Si Si Si O Si O Si Si O O Si O Si Si O Hf O O O O O O O Hf Hf O O O Hf Hf O Hf O O O Hf Hf O Hf O O O Hf O O O O O O Hf O O O O Hf O O Hf O Hf Hf O O O O Hf O Hf O O O O O Hf O Hf Hf O Hf Hf O Hf O Hf O O Sn O Sn O O O O O Tc Tc Sn O O O O Sn O Sn O O O Sn O O O O O", "tags": "100100010010101110101101110110001101111000110010000000101110111110110000222121121221112121122211111112121211212221111122122112111222221221222122111111111111111111111111111", "positions_angstrom": [[4.36, 2.875, 8.954], [7.977, 2.748, 6.822], [0.426, 9.484, 7.404], [1.389, 5.744, 12.417], [2.584, 2.646, 5.694], [4.185, 0.449, 6.156], [9.515, 9.741, 5.218], [1.635, 5.753, 9.839], [2.039, 4.202, 7.721], [7.746, 1.691, 8.017], [2.119, 2.1, 10.202], [6.371, 1.012, 7.561], [3.236, 1.623, 9.145], [0.568, 9.525, 5.778], [7.998, 1.274, 11.912], [5.07, 4.362, 9.272], [1.617, 6.718, 11.138], [9.56, 9.828, 8.192], [6.422, 10.331, 10.396], [1.297, 8.131, 5.28], [5.17, 8.163, 10.336], [3.962, 0.277, 9.718], [8.597, 4.931, 5.58], [0.726, 10.59, 11.34], [7.649, 2.322, 9.519], [2.342, 5.763, 13.72], [0.085, 3.268, 6.192], [8.931, 6.24, 12.851], [4.993, 4.68, 10.867], [8.351, 9.051, 7.436], [9.152, 0.88, 8.022], [5.559, 10.349, 6.814], [8.02, 3.938, 11.637], [0.576, 7.898, 10.971], [2.138, 6.81, 7.456], [3.321, 1.932, 14.404], [9.518, 9.454, 9.734], [8.446, 6.053, 10.167], [2.042, 4.262, 14.335], [9.245, 4.48, 8.164], [2.243, 1.184, 7.847], [7.773, 6.522, 7.532], [10.273, 9.274, 11.15], [6.69, 0.293, 11.926], [9.147, 3.828, 6.656], [1.614, 5.299, 5.398], [8.04, 5.566, 11.675], [8.038, 7.598, 5.195], [1.598, 0.23, 5.445], [6.657, 4.666, 8.791], [1.607, 3.85, 6.202], [4.051, 5.562, 8.714], [10.165, 6.702, 6.56], [6.602, 9.758, 5.674], [8.422, 2.499, 10.936], [1.216, 6.734, 6.121], [2.539, 4.48, 18.855], [1.187, 6.591, 17.422], [5.142, 9.61, 9.649], [2.69, 1.112, 6.277], [2.608, 4.08, 17.277], [6.74, 9.581, 13.043], [0.906, 1.692, 11.169], [3.024, 7.422, 11.436], [2.006, 2.695, 13.971], [8.066, 5.465, 8.712], [10.026, 2.416, 10.732], [2.36, 9.543, 16.954], [8.619, 6.443, 6.159], [5.19, 9.317, 8.045], [2.451, 5.576, 8.469], [8.099, 9.102, 5.825], [6.319, 4.161, 22.96], [4.849, 7.662, 24.348], [3.554, 2.415, 24.722], [5.629, 8.137, 20.026], [5.996, 9.411, 24.773], [2.224, 5.893, 21.109], [9.89, 2.668, 20.423], [8.849, 4.163, 22.77], [5.16, 9.824, 17.618], [7.436, 5.911, 23.251], [2.185, 2.414, 23.248], [2.812, 7.648, 19.039], [9.844, 5.541, 19.733], [3.573, 5.066, 16.475], [2.186, 9.413, 23.245], [5.19, 5.694, 15.272], [0.747, 2.411, 24.774], [3.476, 4.18, 20.692], [10.369, 8.936, 17.478], [3.555, 9.416, 24.72], [3.553, 5.917, 24.721], [4.849, 0.661, 24.35], [1.173, 6.171, 19.341], [7.758, 5.923, 21.151], [1.57, 9.408, 19.152], [4.68, 10.558, 15.201], [5.315, 2.163, 17.547], [7.423, 2.426, 21.114], [6.675, 9.413, 19.023], [3.599, 7.663, 22.763], [10.849, 7.88, 20.063], [5.994, 5.911, 24.773], [10.687, 10.482, 19.976], [8.804, 5.914, 24.727], [7.971, 9.351, 21.022], [6.342, 2.044, 19.389], [1.069, 4.164, 22.961], [10.51, 1.539, 17.658], [1.07, 7.664, 22.96], [0.748, 9.413, 24.773], [10.1, 7.663, 24.353], [7.854, 0.665, 19.027], [2.682, 9.464, 20.993], [8.58, 4.116, 20.403], [0.764, 2.029, 14.977], [3.639, 0.866, 20.706], [4.848, 4.161, 24.351], [8.849, 0.663, 22.768], [2.858, 0.552, 18.892], [8.806, 2.415, 24.728], [8.851, 7.662, 22.769], [3.724, 0.687, 17.057], [4.774, 5.628, 20.598], [7.437, 2.413, 23.253], [5.48, 0.306, 20.084], [8.262, 8.013, 18.769], [9.002, 8.39, 15.128], [3.599, 0.663, 22.764], [6.321, 0.663, 22.961], [10.102, 0.662, 24.352], [1.07, 0.663, 22.957], [2.184, 5.915, 23.247], [3.999, 7.418, 20.669], [5.996, 2.412, 24.778], [7.437, 9.413, 23.25], [9.117, 0.855, 20.63], [6.323, 7.662, 22.96], [10.099, 4.162, 24.354], [8.805, 9.415, 24.726], [8.906, 7.509, 20.61], [3.597, 4.163, 22.766], [0.746, 5.913, 24.775], [5.33, 1.818, 14.238], [9.13, 6.44, 16.924], [6.801, 3.282, 16.56], [7.005, 1.698, 15.377], [3.996, 5.87, 13.442], [6.664, 6.457, 12.099], [9.263, 9.123, 12.372], [6.605, 5.22, 16.55], [10.648, 2.709, 16.489], [9.001, 8.09, 16.868], [2.509, 7.605, 16.485], [2.392, 2.409, 21.191], [5.501, 3.751, 14.744], [5.455, 1.253, 12.403], [1.941, 6.97, 14.707], [5.74, 9.004, 15.742], [6.454, 7.433, 14.656], [7.948, 7.958, 13.276], [1.352, 2.352, 12.576], [2.591, 2.492, 16.978], [7.36, 9.07, 16.904], [4.768, 6.562, 11.438], [4.441, 7.509, 16.137], [4.712, 2.693, 20.304], [9.067, 3.258, 16.166], [0.907, 4.254, 16.951], [7.55, 3.536, 18.634]]}, "run_times": ["melt and quench of 2 cells with the learned potential PET-MAD, 64 runs (171 atoms): 4,347 to 7,940 s each on 4 vCPUs (AMD EPYC).", "r²SCAN relaxation, 126 runs (171 atoms): 133 to 1,594 s each on 16 vCPUs (AMD EPYC, Intel Xeon).", "HSE06 single point, 4 runs (171 atoms): 742 to 1,314 s each on 16 vCPUs (AMD EPYC)."]}